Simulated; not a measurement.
{"formula": "TaWCr2", "space_group": "Fm-3m", "property": "plasma frequency and Fermi velocity", "method": {"name": "r²SCAN", "program": "The DFT code and BoltzTraP2 26.3.1", "known_error": "In our tests on 28 metals, its plasma frequencies missed the measured ones by 13% in the median and were mostly too high, most of all in the magnets Fe and FeSn, at 1.7 and 2.6 times the measured."}, "notes": ["BoltzTraP2 interpolated the bands from 752 irreducible k-points. The sums over the Fermi surface are at 300 K, without spin–orbit coupling. The plasma frequency is Drude's, unscreened. All electrons are taken to have one mean free path λ, which isn't calculated. Correlations that make electrons heavier are left out.", "The remaining notes are on the crystal's structure and ground state.", "r²SCAN puts the magnetic metals Cr, Fe and Co too low in energy beside many of their compounds, so one that has been made can seem unstable, most of all where that element is among its competing phases."], "structure": {"cell": {"a": 6.087}, "sites": [["Ta", "4a", 0, 0, 0], ["W", "4b", 0.5, 0.5, 0.5], ["Cr", "8c", 0.25, 0.25, 0.25]], "relaxed_in": "r²SCAN", "starting_structure": "a calculated one from the Alexandria database"}, "values": {"plasma_frequency_eV": 6.18, "rms_fermi_velocity_1e5_m_per_s": 6.0, "resistivity_times_mean_free_path_1e-16_ohm_m2": 8.19}, "ground_state": {"method": "r²SCAN", "program": "dft", "energy_above_hull_meV_per_atom": 142, "magnetic_order": "none"}, "notes_on_the_results": {"notes": ["On their own k-mesh, these sums have 0.57 states per eV and atom at the Fermi level."]}, "run_times": {"this_property": ["r²SCAN single point with band energies, 7 runs (4 atoms, 9×9×9 k-mesh): from 4 s (bands at 56 k-points) to 20 s (bands at 320 k-points) on 4 vCPUs, summing to 62 s.", "BoltzTraP2, band interpolation and Boltzmann transport, 4 runs (4 atoms, 6 bands): from 13 s (56 irreducible k-points) to 27 s (752 irreducible k-points) on 4 vCPUs (AMD EPYC), summing to 70 s.", "Together these used 8.8 vCPU-minutes."]}}